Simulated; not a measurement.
{"formula": "PdCrO2", "space_group": "R-3m", "property": "magnetic ground state among collinear orders", "method": {"name": "r²SCAN", "program": "dft", "known_error": "On oxides and halides that come out as metals without a U in our tests, it told rightly whether a magnet has a net moment or is an antiferromagnet in 25 of 44, and gave moments to 32 of 38 that have no magnetic order. Its competing phases and elements may have used any of our builds. Put on one zero, their energies agreed within 0.13 meV per atom in nine of ten, but about one magnetic run in fifty ended in another state."}, "notes": ["The moments are spins alone, and a site's is that within a sphere whose radius is about 0.4 of its atom's shortest bond.", "Plain r²SCAN's moments in the antiferromagnetic metals that we tested were about right where the measured ones are large, but 1 to 2 μB too high where those are about 2 μB or less. Plain r²SCAN also gives moments, small or large, to many metals that have no magnetic order.", "Without a U, r²SCAN can turn an insulating oxide or halide with moments into a metal."], "caution": "Some of these results are doubtful; see the notes after them.", "values": {"magnetic_order": "antiferromagnetic", "kind_of_order_is_decided_in_this_method": true, "net_moment_μB_per_formula_unit": 0.0, "site_moments_μB": {"Cr": [2.34, -2.34]}, "list_of_orders": [{"order": "the ground state's order (spins opposed in 2/3 of the Cr–Cr pairs at 2.94 Å, 1/3 at 5.10 Å and 1/3 at 6.25 Å)", "energy_meV_per_magnetic_atom": -25}, {"order": "spins opposed in 2/3 of the Cr–Cr pairs at 2.94 Å, 1/3 at 5.10 Å and 2/3 at 6.25 Å", "energy_meV_per_magnetic_atom": -25}, {"order": "spins opposed in 2/3 of the Cr–Cr pairs at 2.94 Å, 2/3 at 5.10 Å and 1/3 at 6.25 Å", "energy_meV_per_magnetic_atom": -20}, {"order": "spins opposed in 2/3 of the Cr–Cr pairs at 2.94 Å, 2/3 at 5.10 Å and 2/3 at 6.25 Å", "energy_meV_per_magnetic_atom": -17.4}, {"order": "parallel spins", "energy_meV_per_magnetic_atom": 0}]}, "structure": {"cell": {"a": 2.917, "c": 18.17}, "sites": [["Pd", "3a", 0, 0, 0], ["Cr", "3b", 0, 0, 0.5], ["O", "6c", 0, 0, 0.1106]], "relaxed_in": "r²SCAN", "starting_structure": "a calculated one from the Materials Project"}, "measured": ["The measured magnetic order is antiferromagnetic, in a commensurate 120° pattern, at 2 K, by neutron diffraction, on a single crystal (Takatsu et al., arXiv:1403.2804, 2014).", "The measured ordered moment of its Cr atoms is 2.2 μB, at 2 K, by neutron diffraction, on a single crystal (Takatsu et al., arXiv:1403.2804, 2014).", "A real order can be non-collinear, or repeat over a longer distance than any of the few arrangements that are calculated.", "An ordered moment that is measured by neutrons includes the orbital part, and in an antiferromagnet is lowered by zero-point fluctuations of the spins, while a calculated one is the spin within a sphere."], "ground_state": {"method": "r²SCAN", "program": "dft", "energy_above_hull_meV_per_atom": 0}, "notes_on_the_results": {"notes": ["By their coarse meshes of k-points, the list's energies can be several meV off.", "Spins are opposed in 2/3 of the Cr–Cr pairs at 2.92 Å. The spins form (110) layers 1.5 Å apart, two up and two down.", "This is the lowest state found from 11 collinear starts. The list's distances and energies, per Cr, are from rougher runs with fewer k-points, on the structure relaxed from parallel spins. With the two compared states relaxed and with the full k-points, this state lies 38 meV per Cr below parallel spins. The list leaves out further states, from −15.1 up.", "By our own fit to the orders' energies, the Cr–Cr pairs at 2.94 Å favour opposed spins, yet this order has 1/3 of them parallel. So a non-collinear order, which this search leaves out, is likely to be lower on the undistorted crystal, although this order's distortion can make up for that.", "In its magnetic order, a distortion strains the crystal by up to 0.5% and shifts atoms by up to 0.02 Å, which is averaged out in the structure that is given."]}}